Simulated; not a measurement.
{"formula": "Ca2Co6P5", "space_group": "I4/mmm", "property": "surface energy and work function", "of": {"face": "(1 0 1)", "termination": "Co, with P at 0.17 Å, P at 0.56 Å, Co at 0.73 Å and Ca at 1.10 Å beneath it as cut"}, "method": {"name": "r²SCAN on a slab", "program": "dft", "known_error": "In our r²SCAN tests on four faces of Fe and Ni, work functions were 0.25 to 1.0 eV too low, and Fe's mean surface energy matched measurement; other magnets' are untested."}, "notes": ["The slab was started in the crystal's magnetic order, and no other was tried at the face.", "The surface stress is rough: in our test on one face of a metal, it went from 0.8 to 1.9 N/m with the mesh and the thickness.", "The moments are sizes, for each element's outermost atoms, however deep those lie. Each is within a sphere whose radius is about 0.4 of its atom's shortest bond, so a change in that bond at the face changes the value by that alone.", "The slab is bare and stoichiometric. A learned potential (PET-OMat) chose its cut and starting positions, from which r²SCAN relaxed it. A reconstruction may have been missed, and no other thickness was tried.", "The remaining notes are on the crystal's structure and ground state.", "r²SCAN puts the magnetic metals Cr, Fe and Co too low in energy beside many of their compounds, so one that has been made can seem unstable, most of all where that element is among its competing phases.", "r²SCAN can give a metal moments that are too large, or that the real one lacks, and can choose the wrong order."], "caution": "Some of these results are doubtful; see the notes after them.", "values": {"surface_energy_J_per_m2": 1.69, "work_function_eV": 4.4, "tensile_surface_stress_averaged_over_directions_N_per_m": 0.0, "outer_atoms_move_out_from_slab_middle_A": {"Co": -0.14}, "moment_within_spheres_of_topmost_atoms_μB": {"Co": 1.1}, "their_moment_within_spheres_in_the_crystal_μB": {"Co": 0.03}}, "structure": {"cell": {"a": 3.745, "c": 24.58}, "sites": [["Ca", "4e", 0, 0, 0.1508], ["Co", "4d", 0, 0.5, 0.25], ["Co", "8g", 0, 0.5, 0.052], ["P", "2a", 0, 0, 0], ["P", "4e", 0, 0, 0.2962], ["P", "4e", 0, 0, 0.402]], "relaxed_in": "r²SCAN", "starting_structure": "a calculated one from the Open Quantum Materials Database", "slab": {"atoms": 78, "thickness_A": 11.1, "surface_cell": {"a": 3.74, "b": 24.86, "gamma": 90.0}}}, "ground_state": {"method": "r²SCAN", "program": "dft", "energy_above_hull_meV_per_atom": 21, "magnetic_order": "antiferromagnetic", "kind_of_order_is_decided_in_this_method": false}, "notes_on_the_results": {"notes": ["The cut breaks 17.2 Ca–P (2.95 Å), 15.0 Co–Co (2.56 to 2.65 Å) and 12.9 Co–P (2.19 to 2.27 Å) bonds per nm², for the two new faces together.", "Another cut of this face, which the learned potential puts about as low or lower, wasn't calculated to the end or failed a check.", "The remaining notes are on the crystal's structure and ground state.", "The magnetic order is undecided, since the lowest states are too close to rank with confidence."]}, "run_times": {"this_property": ["The learned potential PET-OMat, first guess at the structure, which DFT may not use (26 atoms): 13 s on 4 vCPUs (AMD EPYC).", "The learned potential PET-OMat, screening and relaxations of candidate slabs, 5 runs: from 10 s (at most 96 atoms) to 2.1 min (at most 96 atoms, 4 faces) on 16 vCPUs, summing to 7.8 min.", "r²SCAN relaxation in a fixed cell, 6 runs (spin-polarised, cell with vacuum): from 2.9 min (26 atoms, 100 k-points, 8 steps) to 19 min (78 atoms, 20 k-points, 7 steps) on 16 vCPUs (Intel Xeon), summing to 64 min.", "r²SCAN single point, 10 runs (spin-polarised): from 2.6 min (26 atoms, 675 k-points) to 17 min (52 atoms, 121 k-points, cell with vacuum) on 16 vCPUs, summing to 65 min.", "Together these used 36 vCPU-hours.", "These runs were for 6 cuts of its faces together."]}}